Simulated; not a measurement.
{"formula": "MoNi14Pt", "space_group": "Amm2", "property": "orbital make-up of the electronic states", "method": {"name": "r²SCAN, with Löwdin's projections of the states", "program": "our DFT code", "known_error": "In our tests on 61 crystals, our DFT code and VASP agreed within 0.05 eV on a centre and 1 point on a share nine times in ten, but another choice of orbitals often changes a share by 10 to 60% of itself, and typically moves a centre by 0.1 eV, or by 0.3 for an early metal's d and 0.7 for a metal's p."}, "notes": ["Our DFT code projects the states on free atoms' orbitals, made orthogonal by Löwdin's method, and our own script averages over energy, so counts and shares are approximate.", "A shell's centre is the mean energy of the middle 80% of its filled states, over all its element's atoms, and its marks are the means around their 10% and 90% points. Its count includes its share of the bonds, so a formally empty shell has one too.", "Energies are from the Fermi level, and states are counted down to −12 eV, or −17 for Mo 4d. A shell may have gaps between its marks, so its centre is a mean and needn't be a level. Weight in a distant band can pull a mark far out, and the centre too.", "Densities of states are of both spins, and are converged to about 5%, except beside narrow peaks and in dips. Those at the Fermi level are averaged over about 0.1 eV, so beside a steep edge they take in its tail.", "The rest of the states lies in shells that aren't named, such as most elements' outer s, or in no orbital, as between the atoms. Most metals' empty p shells aren't projected on, so their neighbours' counts and shares take in part of that weight.", "These states are calculated without spin–orbit coupling, which would split Pt 5d.", "The remaining notes are on the crystal's structure and ground state.", "r²SCAN can give a metal moments that are too large, or that the real one lacks, and can choose the wrong order."], "structure": {"cell": {"a": 8.197, "b": 5.072, "c": 8.664}, "sites": [["Mo", "2a", 0, 0, 0], ["Ni", "2b", 0.5, 0, 0.1617], ["Ni", "2b", 0.5, 0, 0.6621], ["Ni", "4c", 0.2537, 0, 0.8299], ["Ni", "4c", 0.2566, 0, 0.328], ["Ni", "4d", 0, 0.2481, 0.7488], ["Ni", "4e", 0.5, 0.2487, 0.9122], ["Ni", "8f", 0.2576, 0.2459, 0.0816], ["Pt", "2a", 0, 0, 0.5002]], "relaxed_in": "r²SCAN", "starting_structure": "a calculated one from the Alexandria database"}, "values": {"filled_shells": {"Mo 4d": {"electrons_per_atom": 5.4, "centre_eV": -3.55, "lower_mark_eV": -6.2, "upper_mark_eV": -0.6}, "Ni 3d": {"electrons_per_atom": 8.8, "centre_eV": -2.22, "lower_mark_eV": -4.2, "upper_mark_eV": -0.7}, "Pt 5d": {"electrons_per_atom": 8.9, "centre_eV": -4.73, "lower_mark_eV": -6.3, "upper_mark_eV": -1.4}}, "states_at_the_fermi_level_per_eV_per_atom": 1.05, "mean_states_per_eV_per_atom_in_ranges_from_the_fermi_level": {"−1.5 to 0 eV": 1.8, "−0.3 to 0 eV": 1.16, "0 to 0.3 eV": 0.95, "0 to 1.5 eV": 0.75}, "shares_at_the_fermi_level_percent": {"Ni 3d": 85, "Mo 4d": 6, "Pt 5d": 2, "the rest": 7}, "states_at_the_fermi_level_per_eV_per_atom_of_its_element": {"Mo 4d": 0.99, "Ni 3d": 1.03, "Pt 5d": 0.31}}, "ground_state": {"method": "r²SCAN", "program": "our DFT code", "energy_above_hull_meV_per_atom": 82, "magnetic_order": "ferromagnetic"}, "notes_on_the_results": {"notes": ["Within 1.5 eV of the Fermi level the density of states, per eV and atom and averaged over about 0.1 eV, is highest (2.91) at the lower end of that range. Within 1.5 eV of the Fermi level it is lowest (0.44) at the upper end of that range."]}, "run_times": {"this_property": ["Our DFT code, r²SCAN single point with density of states (16 atoms, 320 k-points, 1,800-point k-mesh for the density of states, spin-polarised): 9.0 min on 16 vCPUs (Intel Xeon)."]}}